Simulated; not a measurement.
{"formula": "SrCaZnBi2", "space_group": "Cmc2_1", "property": "vacancy", "of": {"defect": "Bi vacancy", "site": ["Bi", "4a", 0, 0.4341, 0.5093], "charge": 0}, "method": {"name": "r²SCAN+rVV10 supercell, relaxed in a fixed cell", "program": "dft", "known_error": "In 25 pure metals the vacancy's energy was 0.3 eV from the measured one on average and up to 1.1 eV off, and five vacancies other than O's in compounds with a gap were 0.2 to 1.1 eV too low; no alloy or metallic compound was checked, and of magnetic compounds only two oxides, whose O vacancies were 0.3 and 0.9 eV too high."}, "notes": ["It is in a supercell of 60 atoms that repeats every 13.5 Å.", "In the compound the chemical potential of Bi is at most its element's, and wherever it is lower, the vacancy costs less by as much.", "Only the neutral defect was calculated, though in a crystal with a gap a charged one may cost less.", "An element's sites are numbered in the order in which the structure lists them.", "The values leave out spin–orbit coupling.", "The remaining notes are on the crystal's structure and ground state.", "Without spin–orbit coupling, the gap in r²SCAN+rVV10 of a compound of Pb, Bi or Po can be far wider than the real one, as it is in PbTe and Bi₂Te₃.", "With spin–orbit coupling a gap in r²SCAN+rVV10 is usually too narrow, so it needn't be nearer the real one than the gap without."], "structure": {"cell": {"a": 4.693, "b": 17.901, "c": 7.327}, "sites": [["Sr", "4a", 0, 0.2024, 0], ["Ca", "4a", 0, 0.0142, 0.2841], ["Zn", "4a", 0, 0.4105, 0.124], ["Bi", "4a", 0, 0.1637, 0.5214], ["Bi", "4a", 0, 0.4341, 0.5093]], "relaxed_in": "r²SCAN+rVV10", "starting_structure": "a calculated one, made by putting other elements into a structure from the Materials Project or the Crystallography Open Database and relaxing it with the learned potential PET-OMat"}, "values": {"formation_energy_with_its_atom_put_in_its_element_eV": 2.8, "the_same_with_no_atom_moved_eV": 3.0, "element_as": "rhombohedral Bi (space group R-3m)", "change_of_net_moment_muB": 0.9}, "ground_state": {"method": "r²SCAN+rVV10", "program": "dft", "energy_above_hull_meV_per_atom": 0, "magnetic_order": "none"}, "notes_on_the_results": {"notes": ["Of the sites that DFT relaxed, the cheapest is Bi2.", "Relaxing moves the nearest atoms: 2 Zn by 0.20 to 0.59 Å inwards; 4 Ca by between 0.10 Å inwards and 0.01 Å outwards; 2 Sr by 0.01 Å outwards. The distances that shorten by 0.4 Å or more, to under 3.6 Å, are 2 Sr–Zn from 4.14 to 3.58 Å.", "The crystal's gap in r²SCAN+rVV10 is 0.27 eV, and the vacancy leaves no level deep in it, and no free electrons or holes. Its filled levels lie in the valence band or near it, so any electrons that it frees lie that low, which doesn't rule out a deep donor.", "A learned potential (PET-OMat) gave DFT its first guesses. It also pushed the atoms around this vacancy to look for other minima, and the lowest that it reached in that way led DFT to a higher form. From the undistorted crystal, DFT reached the same energy. Also relaxed: Bi2 from a pushed guess, at the same energy (its largest move is Zn's 0.66 Å and its highest filled level lies about 0.6 eV above the valence band); Bi1, 0.14 eV higher (its largest move is Ca's 0.43 Å and its highest filled level lies about 0.1 eV above the valence band)."]}, "run_times": {"this_property": ["The learned potential PET-OMat, relaxations of a supercell with a vacancy (59 atoms, 2 defect positions): 58 s on 16 vCPUs (AMD EPYC).", "r²SCAN+rVV10 relaxation in a fixed cell, 8 runs (8 k-points): from 48 s (60 atoms, 4 steps) to 2.5 min (59 atoms, spin-polarised, 7 steps) on 16 vCPUs (AMD EPYC), summing to 11 min.", "r²SCAN+rVV10 single point, 15 runs (59 atoms): from 24 s (8 k-points) to 3.2 min (3×3×3 k-mesh, spin-polarised) on 16 vCPUs, summing to 19 min.", "r²SCAN+rVV10 single point, 2 runs (10 atoms): 16 s (48 k-points) and 28 s (162 k-points) on 4 vCPUs (AMD EPYC).", "Together these used 8.3 vCPU-hours.", "Its runs, timed or not, include those on the perfect crystal, but not any shared ones behind its element's energy."]}}